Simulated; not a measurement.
{"stack_from_the_bottom_up": "Ir(001) | about 7.5 N atoms per nm² | Ir(001)", "subject": "The electrical resistance and the adhesion of a join that holds foreign atoms, such as an etch, a precursor or the air leaves, as at the floor of a via in a chip's wiring.", "series": ["Conductors on both sides of about 7.5 N atoms per nm² (what changes is the conductor)", "About 7.5 foreign atoms per nm² between two crystals of Ir(001) (what changes is their element)"], "method": {"structure": "Plane-wave PAW r²SCAN in our DFT code, at 0 K, with a smooth cutoff centred on 570 eV and no spin–orbit coupling. The slab has 84 atoms and 59 Å², with vacuum beyond it and a dipole correction. Its crystals share one plane lattice, at which each bulk was relaxed along the normal. Each lead's outer planes keep that bulk's spacing, and the upper ones move as one block. The rest was relaxed with 16 k-points in the plane and 0.2 eV of Gaussian smearing, without spin.", "search": "The learned potentials PET-MAD-XS and PET-MAD proposed forms, in 720 relaxations and short anneals. Those varied each crystal's translation and twin, the foreign atoms' places, and the number of each lead's atoms at its face (by whole formula units), which come from or go to its bulk. 4 of 4 independent searches ended within 0.01 J/m² of PET-MAD's lowest. r²SCAN relaxed 13 forms, and the lowest that kept both leads' crystals whole is given. The faces, their orientation and the repeat were chosen, and the foreign atoms were kept at the join and from forming a gas's molecules, so their loss wasn't tried.", "resistance": "Landauer transmission at zero bias between two semi-infinite perfect crystals, from plane-wave PAW DFT in our DFT code, in r²SCAN, PBEsol, LAK (the meta-GGA of Lebeda, Aschebrock and Kümmel) and PBEsol+SOC (with spin–orbit coupling), all on one structure. The junction's potential comes from a slab of 180 atoms, with about 15 Å or more of each crystal, k-points that span 38 Å or more, a Gaussian smearing of 0.1 eV and no search for lower electronic states. Each crystal's potential comes from a bulk run of its own. The plane waves fade out smoothly around 570 eV in r²SCAN, 480 eV in PBEsol, 570 eV in LAK and 480 eV in PBEsol+SOC. The conductance per area, G, is averaged over the electrons' energies at 300 K, with the atoms at rest, and is summed over 74 inequivalent k-points in r²SCAN, on a fixed mesh of 12×12. With G₁ and G₂ the perfect crystals' ballistic conductances, the specific resistance is 1/G − (1/G₁ + 1/G₂)/2, a formula that takes the arriving electrons' directions to be randomised. 1 fΩ m² is 10⁻¹⁵ Ω m².", "adhesion": "The work of separation is the least that was found for a cut at the join, with the foreign atoms free to take any place on either face, so a fast crack may need more. The leads' atoms only relax after each such move, though that can rebuild a face. None comes from or goes to the bulk on parting, so the faces keep any vacancies of the join. The potentials relaxed 1,166 partings, and r²SCAN their best 6. Those came from two independent searches, whose works differed by 0.06 J/m² (1.6%). They tried other places for the foreign atoms only in cuts that ran among them or within about a plane of the nearest, though then from any depth, and only relaxed the other cuts. Each half keeps the stack's plane lattice, and was shaken and relaxed by r²SCAN, with no other search for reconstructions. The energies are single points with 30 k-points and 0.15 eV of smearing, extrapolated to none, each with a search for lower electronic states, which tries other magnetic orders in r²SCAN only. PBEsol and RPBE use r²SCAN's structures, scaled evenly to their own mean volume of the two leads."}, "checks_and_errors": {"resistance": "This method missed its lab check. On sharp joins of 27 pairs of elemental metals, the main method differed from the resistances measured in cold, mostly sputtered multilayers by a factor of 1.8 on average, with 16 too high, and several off by over threefold. A magnet counted by a quarter of the sum of its two spins' resistances. Without the 4 pairs that mix most in those samples the mean factor was 1.6. Where two pairs' measurements differ by over 75%, it ordered them rightly 83% of the time. Through a layer of h-BN it was many orders of magnitude under the one measurement, whose transferred sheet may not have been in clean contact. We found no usable measurement for a conducting liner, a residue or a compound's join. As a second code, SIESTA with TBtrans repeated 88 of our smaller junctions in PBEsol, on the same structures and by the same formula. Of those, 53 had a liner or residue, and 81 were drawn at random. It gave no result on 2 more. It hadn't finished 2 more. Our DFT code's whole resistance differed from SIESTA's by a median 1.9%, and by at most 17%.", "adhesion": "Works of adhesion missed our lab check, on 12 similar pairs, nearly all with Cu. Clean cells at 0 K differed from the measurements, most of which were made hot, by 99% of their size on average (10 too high).", "our_tests_of_these_stacks": "In 12 stacks, longer leads with refined k-points moved the resistance by under 4%, but by 9% through graphene. In eight, denser k-points moved the work by under 1%. The structure is far less sure. Nearly tied forms have differed twofold in resistance. In ten such joins a repeat of 1.6 to 2 times the area, with nearly the same amount, changed the resistance by a median 11% and by up to 33%. It changed the work by a median 11% and by up to 43%, except that the weakest join's doubled. Those changes include any misses of the searches. In 12 drawn at random, a search of twice the effort from another seed ended over 0.01 J/m² lower twice and higher twice, by up to 0.09 J/m² (about 4% of a typical work). ", "limits": "A join with foreign atoms is in the lowest form that was found with the conductors' faces free to rearrange, and not as a process would leave it. Leads of one conductor are aligned or twinned, so their clean join has no ordinary grain boundary and little or no resistance, whereas two conductors' has its own. The repeat is too small for wide islands. Semilocal functionals can make an oxide or a halide conduct too well."}, "layers_in_r²SCAN": {"lower Ir": {"crystal": "fcc", "surface_cells": 8, "principal_strains_in_the_plane_percent": [0.0, 0.0], "strain_along_the_normal_percent": 0.0}, "N": {"atoms": {"N": 4}, "atoms_per_nm2": 6.8, "range_of_their_heights_A": 1.93}, "upper Ir": {"crystal": "fcc", "surface_cells": 8, "principal_strains_in_the_plane_percent": [0.0, 0.0], "strain_along_the_normal_percent": 0.0, "least_angle_between_its_closest_rows_and_those_of_the_crystal_below_deg": 0}, "the_conductor's_atoms_at_the_join_beyond_two_perfect_faces": 0}, "resistance": {"by_method": {"r²SCAN": {"specific_resistance_fOhm_m2": 0.55, "conductance_per_fOhm_m2": 0.9563, "perfect_crystal's_ballistic_conductance_per_fOhm_m2": 2.02, "percent_of_channels_reflected": 52.6, "change_in_the_resistance_on_every_other_k_point_percent": -1.8}, "PBEsol": {"specific_resistance_fOhm_m2": 0.527, "conductance_per_fOhm_m2": 0.9826, "perfect_crystal's_ballistic_conductance_per_fOhm_m2": 2.04, "percent_of_channels_reflected": 51.8, "change_in_the_resistance_on_every_other_k_point_percent": -0.8}, "LAK": {"specific_resistance_fOhm_m2": 0.583, "conductance_per_fOhm_m2": 0.9197, "perfect_crystal's_ballistic_conductance_per_fOhm_m2": 1.98, "percent_of_channels_reflected": 53.6, "change_in_the_resistance_on_every_other_k_point_percent": -1.4}, "PBEsol+SOC": {"specific_resistance_fOhm_m2": 0.585, "conductance_per_fOhm_m2": 0.9087, "perfect_crystal's_ballistic_conductance_per_fOhm_m2": 1.94, "percent_of_channels_reflected": 53.1, "change_in_the_resistance_on_every_other_k_point_percent": -1.2}}, "range_across_methods_as_percent_of_their_mean": 10.2, "what_it_adds_to_a_via_of_10_by_10_nm_in_r²SCAN_ohm": 5.5}, "adhesion": {"the weakest cut": {"work_of_separation_J_m2": {"r²SCAN": 3.69, "PBEsol": 3.85, "RPBE": 2.72}, "N_atoms_on_each_half": {"lower": 3, "upper": 1}, "outer_layers_of_each_relaxed_half_ending_at_its_face": {"lower": "8 Ir / 8 Ir / 3 N", "upper": "8 Ir / 8 Ir / 1 N"}, "work_functions_of_the_parted_faces_in_r²SCAN_eV": {"lower half": 5.84, "upper half": 5.62}}}, "other_low_forms": [{"r²SCAN_energy_over_the_given_form_J_m2": 0.028, "r²SCAN_specific_resistance_fOhm_m2": 0.54}, {"r²SCAN_energy_over_the_given_form_J_m2": 0.038, "r²SCAN_specific_resistance_fOhm_m2": 0.502}], "with_copper_for_comparison": {"Cu(111) | about 7.5 N atoms per nm² | Cu(111)": {"specific_resistance_fOhm_m2": {"r²SCAN": 1.45, "PBEsol": 1.42, "LAK": 1.49}, "work_of_separation_J_m2": {"r²SCAN": 2.31, "PBEsol": 2.48, "RPBE": 1.54}, "notes": ["On parting, 9 Cu of the leads moved by over 1 Å (up to 2.1), and the work includes whatever that rebuilding gains."]}}, "bonds_and_charges_in_r²SCAN": {"N": {"its_atoms": {"N": {"atoms": 4, "mean_bader_charge_e": -0.92}}, "their_neighbours": {"N-N": {"shortest_A": 3.27}, "N-Ir": {"shortest_A": 1.93, "within_2.54_A": {"for_each_atom": 4.0, "mean_A": 1.94}}}, "the_leads'_atoms_within_its_range_of_heights": {"Ir": {"atoms": 8, "mean_bader_charge_e": 0.25}}, "the_leads'_atoms_that_it_touches_beyond_that_range": {"Ir": {"atoms": 8, "mean_bader_charge_e": 0.25}}}, "the leads' deeper relaxed planes": {"lower Ir": {"Ir": {"atoms": 12, "mean_bader_charge_e": -0.02}}, "upper Ir": {"Ir": {"atoms": 16, "mean_bader_charge_e": -0.01}}}, "net_bader_charge_e_per_nm2": {"N": -6.2}}, "notes": ["From the bottom up, the repeat's layers of atoms around the N are 8 Ir / 8 Ir / 2 N / 8 Ir / 2 N / 8 Ir / 8 Ir, with 1.9, 1.2, 1.0, 1.0, 1.2 and 1.9 Å between their mean heights. The plane there that the fewest bonds between the leads' atoms cross has 51% as many as in the lower crystal, counting a bond as fading from 2.8 to 3.13 Å."], "structure": {"about": "The relaxed slab. Its first 16 atoms and its next 16 are perfect crystal, which the lower and the upper lead continue.", "cell_A": [[7.69, 0.0, 0.0], [0.0, 7.69, 0.0], [0.0, 0.0, 31.0]], "atoms_A": [["Ir", 0.0, 0.0, 8.422], ["Ir", 1.922, 1.922, 8.422], ["Ir", 3.845, 3.845, 8.422], ["Ir", 5.767, 5.767, 8.422], ["Ir", 1.922, 5.767, 8.422], ["Ir", 3.845, 0.0, 8.422], ["Ir", 5.767, 1.922, 8.422], ["Ir", 0.0, 3.845, 8.422], ["Ir", 5.767, 0.0, 6.5], ["Ir", 0.0, 1.922, 6.5], ["Ir", 1.922, 3.845, 6.5], ["Ir", 3.845, 5.767, 6.5], ["Ir", 0.0, 5.767, 6.5], ["Ir", 1.922, 0.0, 6.5], ["Ir", 3.845, 1.922, 6.5], ["Ir", 5.767, 3.845, 6.5], ["Ir", 3.845, 5.767, 22.382], ["Ir", 5.768, 0.0, 22.382], ["Ir", 0.0, 1.922, 22.382], ["Ir", 1.923, 3.845, 22.382], ["Ir", 5.768, 3.845, 22.382], ["Ir", 0.0, 5.767, 22.382], ["Ir", 1.923, 0.0, 22.382], ["Ir", 3.845, 1.922, 22.382], ["Ir", 5.768, 5.767, 24.304], ["Ir", 0.0, 0.0, 24.304], ["Ir", 1.923, 1.922, 24.304], ["Ir", 3.845, 3.845, 24.304], ["Ir", 0.0, 3.845, 24.304], ["Ir", 1.923, 5.767, 24.304], ["Ir", 3.845, 0.0, 24.304], ["Ir", 5.768, 1.922, 24.304], ["Ir", 5.658, 7.54, 14.236], ["Ir", 0.123, 2.012, 14.214], ["Ir", 1.813, 3.995, 14.237], ["Ir", 3.725, 5.861, 14.673], ["Ir", 7.57, 5.673, 14.673], ["Ir", 2.038, 0.151, 14.645], ["Ir", 3.968, 1.832, 14.214], ["Ir", 5.883, 3.694, 14.645], ["Ir", 3.835, 7.679, 12.315], ["Ir", 5.773, 1.941, 12.337], ["Ir", 7.68, 3.856, 12.315], ["Ir", 2.007, 5.708, 12.235], ["Ir", 5.852, 5.827, 12.235], ["Ir", 7.601, 0.108, 12.214], ["Ir", 1.928, 1.904, 12.337], ["Ir", 3.756, 3.737, 12.214], ["Ir", 1.929, 0.013, 10.351], ["Ir", 3.86, 1.895, 10.339], ["Ir", 5.774, 3.832, 10.351], ["Ir", 0.006, 5.766, 10.332], ["Ir", 3.851, 5.769, 10.332], ["Ir", 5.749, 0.005, 10.328], ["Ir", 0.015, 1.95, 10.339], ["Ir", 1.904, 3.84, 10.328], ["Ir", 5.766, 5.786, 16.552], ["Ir", 0.091, 7.582, 16.674], ["Ir", 1.83, 1.861, 16.647], ["Ir", 3.936, 3.953, 16.674], ["Ir", 0.013, 3.837, 16.58], ["Ir", 1.921, 5.749, 16.552], ["Ir", 3.858, 0.008, 16.58], ["Ir", 5.675, 1.984, 16.647], ["Ir", -0.007, 5.739, 18.537], ["Ir", 1.944, 7.678, 18.541], ["Ir", 3.836, 1.929, 18.534], ["Ir", 5.789, 3.857, 18.541], ["Ir", 1.915, 3.854, 18.517], ["Ir", 3.838, 5.796, 18.537], ["Ir", 5.76, 7.68, 18.517], ["Ir", 7.681, 1.916, 18.534], ["Ir", 1.921, 5.765, 20.477], ["Ir", 3.854, 0.008, 20.474], ["Ir", 5.76, 1.925, 20.454], ["Ir", 0.009, 3.837, 20.474], ["Ir", 3.846, 3.856, 20.456], ["Ir", 5.766, 5.77, 20.477], ["Ir", 0.001, 7.679, 20.456], ["Ir", 1.915, 1.919, 20.454], ["N", 4.786, 4.766, 13.478], ["N", 2.904, 2.924, 15.412], ["N", 0.941, 6.768, 13.478], ["N", 6.749, 0.921, 15.412]]}, "run_times": ["r²SCAN relaxation of a bulk crystal, in our DFT code (1 atoms): 8 s on 8 vCPUs (AMD EPYC).", "r²SCAN relaxation of the bulk crystals on their common plane lattice, in our DFT code (1 atoms): 7 s on 16 vCPUs (AMD EPYC).", "search for the stack's forms with the learned potentials PET-MAD-XS and PET-MAD, 4 runs (84 atoms): 802 to 1,021 s each on 16 vCPUs (AMD EPYC).", "r²SCAN relaxation of the stack, in our DFT code, 13 runs (82 to 84 atoms): 404 to 1,243 s each on 16 vCPUs (AMD EPYC, Intel Xeon).", "r²SCAN single point of a strained bulk crystal, in our DFT code (1 atoms): 21 s on 16 vCPUs (Intel Xeon).", "r²SCAN single point, in our DFT code, 5 runs (35 to 84 atoms): 531 to 6,105 s each on 16 vCPUs (AMD EPYC, AMD EPYC 9R45, Intel Xeon).", "search for the weakest cut with the learned potentials PET-MAD-XS and PET-MAD, 2 runs (84 atoms): 175 to 230 s each on 16 vCPUs (AMD EPYC).", "r²SCAN relaxation of one of the parted halves, in our DFT code, 12 runs (33 to 51 atoms): 68 to 689 s each on 16 vCPUs (AMD EPYC, Intel Xeon).", "PBEsol relaxation of a bulk crystal, in our DFT code (1 atoms): 5 s on 16 vCPUs (AMD EPYC).", "PBEsol single point, in our DFT code, 3 runs (35 to 84 atoms): 235 to 1,007 s each on 16 vCPUs (AMD EPYC 9R45, Intel Xeon).", "RPBE relaxation of a bulk crystal, in our DFT code (1 atoms): 8 s on 16 vCPUs (AMD EPYC).", "RPBE single point, in our DFT code, 3 runs (35 to 84 atoms): 633 to 903 s each on 16 vCPUs (AMD EPYC, Intel Xeon).", "r²SCAN transmission in our DFT code, 3 runs (180 atoms): 91 to 115 s each on one H100.", "PBEsol transmission in our DFT code (180 atoms): 85 s on one H100.", "LAK transmission in our DFT code (180 atoms): 127 s on one H100.", "PBEsol+SOC transmission in our DFT code (180 atoms): 380 s on one H100."]}